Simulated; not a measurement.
{"formula": "Sr2RhRuO6", "space_group": "R-3", "property": "magnetic ground state among collinear orders", "method": {"name": "r²SCAN", "program": "dft", "known_error": "On insulators without a U in our tests, it told rightly whether a magnet has a net moment or is an antiferromagnet in 124 of 135, missed measured ordered moments by 0.4 μB on average, and gave an order to 9 of 22 that really have none. Its competing phases and elements may have used one too. Put on one zero, their energies agreed within 0.13 meV per atom in nine of ten, but about one magnetic run in fifty ended in another state."}, "notes": ["The moments are spins alone, and a site's is that within a sphere whose radius is about 0.4 of its atom's shortest bond. That holds only a third to three quarters of a 4d or 5d ion's spin."], "caution": "Some of these results are doubtful; see the notes after them.", "values": {"magnetic_order": "ferromagnetic", "kind_of_order_is_decided_in_this_method": true, "net_moment_μB_per_formula_unit": 3.0, "magnetisation_T": 0.29, "site_moments_μB": {"Rh": 0.22, "Ru": 1.45, "O": 0.13}, "list_of_orders": [{"order": "parallel spins", "energy_meV_per_magnetic_atom": 0}, {"order": "spins opposed in 1/6 of the Ru–Ru pairs at 5.50 Å", "energy_meV_per_magnetic_atom": 6.0}, {"order": "spins opposed in 2/3 of the Ru–Ru pairs at 5.50 Å", "energy_meV_per_magnetic_atom": 18.4}, {"order": "spins opposed in all of the Ru–Ru pairs at 5.50 Å", "energy_meV_per_magnetic_atom": 19.8}]}, "structure": {"cell": {"a": 5.618, "c": 13.327}, "sites": [["Sr", "6c", 0, 0, 0.2494], ["Rh", "3a", 0, 0, 0], ["Ru", "3b", 0, 0, 0.5], ["O", "18f", 0.0074, 0.4427, 0.2492]], "relaxed_in": "r²SCAN", "starting_structure": "a calculated one from the Alexandria database"}, "ground_state": {"method": "r²SCAN", "program": "dft", "energy_above_hull_meV_per_atom": 0}, "notes_on_the_results": {"notes": ["By their coarse meshes of k-points, the list's energies can be several meV off.", "The pairs that O bridges at over 140° are Rh–O–Ru at 3.93 Å (160°).", "This is the lowest state found from six collinear starts. The list's distances and energies, per Ru, are from rougher runs with fewer k-points, on the structure relaxed from parallel spins. With the full k-points, and relaxed only where that promised a gain, the best other state of short period lies 19.0 meV per Ru higher. An order that turns over less often, as with two layers up and two down, lies closer to parallel spins, at +7.9 meV per Ru with the full k-points, but isn't counted as the best other state. The list leaves out further states, from +21 up.", "Without a U, the gap in r²SCAN of a compound with moments on an open d shell can be several times too narrow.", "The ground state leaves out spin–orbit coupling, which is strong on Ru, and can change or remove the moments, and with them the order and any gap."]}}